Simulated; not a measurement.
{"formula": "C13H11NO5S", "space_group": "P-1", "property": "electric field gradients and quadrupole couplings", "method": {"name": "r²SCAN+rVV10", "program": "dft", "known_error": "In our tests on 74 crystals, 83 quadrupole couplings of various elements lay typically 10% from the measured ones, and within 25% four times in five, though small ones can be far off."}, "notes": ["The gradients are for atoms at rest. Vzz is the tensor's principal value of largest size. A coupling is the size of eQVzz/h, for the isotope's tabulated quadrupole moment Q (Stone, IAEA, INDC(NDS)-0833, 2021). A site's number counts its element's sites in the structure's order.", "Our tests had no ²H, and no ¹⁴N in a molecule. Where water or a CH₃, NH₃ or NH₄ group turns, a measured coupling is an average, and can be far smaller.", "The remaining notes are on the crystal's structure and ground state.", "In a crystal of molecules, the gap in r²SCAN+rVV10 was typically 35 to 45% narrower than by G₀W₀ in our tests."], "caution": "Some of these results are doubtful; see the notes after them.", "values": {"sites": {"C1": {"Vzz_1e21_V_per_m2": 1.99, "asymmetry": 0.84}, "C2": {"Vzz_1e21_V_per_m2": 3.7, "asymmetry": 0.93}, "C3": {"Vzz_1e21_V_per_m2": 1.27, "asymmetry": 0.87}, "C4": {"Vzz_1e21_V_per_m2": 2.9, "asymmetry": 0.1}, "C5": {"Vzz_1e21_V_per_m2": 3.65, "asymmetry": 0.64}, "C6": {"Vzz_1e21_V_per_m2": 3.15, "asymmetry": 0.14}, "C7": {"Vzz_1e21_V_per_m2": 3.63, "asymmetry": 0.02}, "C8": {"Vzz_1e21_V_per_m2": 1.18, "asymmetry": 0.93}, "C9": {"Vzz_1e21_V_per_m2": 3.37, "asymmetry": 0.12}, "C10": {"Vzz_1e21_V_per_m2": 3.65, "asymmetry": 0.97}, "C11": {"Vzz_1e21_V_per_m2": 2.97, "asymmetry": 0.1}, "C12": {"Vzz_1e21_V_per_m2": -4.05, "asymmetry": 0.72}, "C13": {"Vzz_1e21_V_per_m2": 2.57, "asymmetry": 0.73}, "H1": {"Vzz_1e21_V_per_m2": 2.63, "asymmetry": 0.04, "isotope": "2H", "quadrupole_coupling_size_MHz": 0.181, "highest_NQR_line_MHz": 0.138}, "H2": {"Vzz_1e21_V_per_m2": 2.67, "asymmetry": 0.03, "isotope": "2H", "quadrupole_coupling_size_MHz": 0.185, "highest_NQR_line_MHz": 0.14}, "H3": {"Vzz_1e21_V_per_m2": 2.86, "asymmetry": 0.05, "isotope": "2H", "quadrupole_coupling_size_MHz": 0.198, "highest_NQR_line_MHz": 0.151}, "H4": {"Vzz_1e21_V_per_m2": 2.63, "asymmetry": 0.03, "isotope": "2H", "quadrupole_coupling_size_MHz": 0.182, "highest_NQR_line_MHz": 0.138}, "H5": {"Vzz_1e21_V_per_m2": 2.83, "asymmetry": 0.06, "isotope": "2H", "quadrupole_coupling_size_MHz": 0.195, "highest_NQR_line_MHz": 0.149}, "H6": {"Vzz_1e21_V_per_m2": 2.88, "asymmetry": 0.07, "isotope": "2H", "quadrupole_coupling_size_MHz": 0.199, "highest_NQR_line_MHz": 0.153}, "H7": {"Vzz_1e21_V_per_m2": 2.78, "asymmetry": 0.05, "isotope": "2H", "quadrupole_coupling_size_MHz": 0.192, "highest_NQR_line_MHz": 0.146}, "H8": {"Vzz_1e21_V_per_m2": 2.9, "asymmetry": 0.05, "isotope": "2H", "quadrupole_coupling_size_MHz": 0.2, "highest_NQR_line_MHz": 0.153}, "H9": {"Vzz_1e21_V_per_m2": 2.75, "asymmetry": 0.07, "isotope": "2H", "quadrupole_coupling_size_MHz": 0.19, "highest_NQR_line_MHz": 0.146}, "H10": {"Vzz_1e21_V_per_m2": 2.62, "asymmetry": 0.03, "isotope": "2H", "quadrupole_coupling_size_MHz": 0.181, "highest_NQR_line_MHz": 0.137}, "H11": {"Vzz_1e21_V_per_m2": 2.84, "asymmetry": 0.06, "isotope": "2H", "quadrupole_coupling_size_MHz": 0.196, "highest_NQR_line_MHz": 0.15}, "O1": {"Vzz_1e21_V_per_m2": -14.8, "asymmetry": 0.06, "isotope": "17O", "quadrupole_coupling_size_MHz": 9.13, "highest_NQR_line_MHz": 2.74}, "O2": {"Vzz_1e21_V_per_m2": -15.1, "asymmetry": 0.04, "isotope": "17O", "quadrupole_coupling_size_MHz": 9.33, "highest_NQR_line_MHz": 2.8}, "O3": {"Vzz_1e21_V_per_m2": 22.2, "asymmetry": 0.6, "isotope": "17O", "quadrupole_coupling_size_MHz": 13.8, "highest_NQR_line_MHz": 3.89}, "O4": {"Vzz_1e21_V_per_m2": -14.2, "asymmetry": 0.11, "isotope": "17O", "quadrupole_coupling_size_MHz": 8.82, "highest_NQR_line_MHz": 2.64}, "O5": {"Vzz_1e21_V_per_m2": -15.3, "asymmetry": 0.04, "isotope": "17O", "quadrupole_coupling_size_MHz": 9.47, "highest_NQR_line_MHz": 2.84}, "N": {"Vzz_1e21_V_per_m2": 11.5, "asymmetry": 0.89, "Vzz_axis": "towards a neighbouring O", "isotope": "14N", "quadrupole_coupling_size_MHz": 5.66, "highest_NQR_line_MHz": 5.5}, "S": {"Vzz_1e21_V_per_m2": -19.8, "asymmetry": 0.97, "isotope": "33S", "quadrupole_coupling_size_MHz": 33.2, "highest_NQR_line_MHz": 19.0}}}, "structure": {"cell": {"a": 6.426, "b": 8.147, "c": 12.654, "alpha": 86.3, "beta": 80.89, "gamma": 69.28}, "sites": [["C", "2i", 0.0043, 0.249, 0.0013], ["C", "2i", 0.027, 0.749, 0.5194], ["C", "2i", 0.0293, 0.6872, 0.4097], ["C", "2i", 0.0262, 0.5644, 0.1554], ["C", "2i", 0.0902, 0.8158, 0.8974], ["C", "2i", 0.1277, 0.6257, 0.0642], ["C", "2i", 0.2066, 0.3704, 0.8172], ["C", "2i", 0.1986, 0.7502, 0.3347], ["C", "2i", 0.2378, 0.1842, 0.9735], ["C", "2i", 0.3165, 0.8164, 0.4065], ["C", "2i", 0.3387, 0.2437, 0.8817], ["C", "2i", 0.3754, 0.7689, 0.655], ["C", "2i", 0.4189, 0.856, 0.7459], ["H", "2i", 0.0835, 0.5438, 0.4122], ["H", "2i", 0.1414, 0.2617, 0.6099], ["H", "2i", 0.1275, 0.4647, 0.2055], ["H", "2i", 0.1169, 0.8598, 0.2834], ["H", "2i", 0.2841, 0.4188, 0.7457], ["H", "2i", 0.3091, 0.5731, 0.0435], ["H", "2i", 0.3223, 0.6466, 0.2844], ["H", "2i", 0.3364, 0.0886, 0.0262], ["H", "2i", 0.3105, 0.9929, 0.7533], ["H", "2i", 0.4061, 0.1507, 0.271], ["H", "2i", 0.5202, 0.1914, 0.8603], ["O", "2i", 0.0241, 0.0873, 0.1648], ["O", "2i", 0.0874, 0.2613, 0.3965], ["O", "2i", 0.2379, 0.8956, 0.5934], ["O", "2i", 0.4453, 0.6162, 0.634], ["O", "2i", 0.4805, 0.8585, 0.3868], ["N", "2i", 0.1921, 0.8246, 0.508], ["S", "2i", 0.3907, 0.7421, 0.8708]], "relaxed_in": "r²SCAN+rVV10", "starting_structure": "a measured one from the Crystallography Open Database"}, "ground_state": {"method": "r²SCAN+rVV10", "program": "dft", "energy_above_hull_meV_per_atom": 268, "magnetic_order": "none"}, "notes_on_the_results": {"notes": ["By Löwdin's projections, N's p orbital along the axis of Vzz holds 0.94 electrons, and the two across it 1.40 each on average. These counts move charge from anions to cations, so they compare only between sites with like neighbours, and to about 0.03 electron. In our tests such counts followed large changes of a gradient, but not always those of about 10%.", "Where the asymmetry is near 1, Vzz's sign and axis say little.", "The remaining notes are on the crystal's structure and ground state.", "Its volume ends 7% smaller than in the measured structure from which it began. The calculation leaves out thermal and zero-point expansion."]}, "run_times": {"this_property": ["r²SCAN+rVV10 single point with electric field gradients (62 atoms, 80 k-points): 41 s on 16 vCPUs (Intel Xeon).", "r²SCAN+rVV10 single point (62 atoms, 80 k-points): 90 s on 16 vCPUs (Intel Xeon).", "Together these used 35 vCPU-minutes."]}}